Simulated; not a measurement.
{"formula": "Sr2Ca2Zn", "space_group": "I4/mmm", "property": "relaxed structure and formation energy", "method": {"name": "r²SCAN", "program": "dft", "known_error": "On alloys and other crystals with few anions or none in our tests, it missed measured formation enthalpies by 0.05 eV per atom and volumes by 1.5% on average. Its competing phases and elements may have used any of our builds. Put on one zero, their energies agreed within 0.13 meV per atom in nine of ten, but about one magnetic run in fifty ended in another state."}, "notes": ["A learned potential took the relaxation's first steps, and DFT finished it. No distortion of lower symmetry was looked for, except any that an order of spins or orbitals brings, so the crystal may be unstable against one.", "The hull is built from a list of measured and predicted phases of these elements, in the same method. Most of those were relaxed by a learned potential and then loosely by DFT, which in a few left the potential's cell as it was.", "The states at the Fermi level are averaged over about 0.1 eV.", "The formation energy is relative to fcc Sr (ferromagnetic in r²SCAN, unlike the real metal; the moments lower that metal by about 8 meV per Sr atom), fcc Ca and hcp Zn.", "Our list of phases has no other structure of this formula, so none was compared."], "caution": "Some of these results are doubtful; see the notes after them.", "values": {"formation_energy_eV_per_atom": -0.068, "energy_above_hull_meV_per_atom": 39, "cohesive_energy_eV_per_atom": 1.91, "band_gap_eV": 0.0, "states_at_fermi_level_per_eV_per_atom": 1.04, "unenhanced_sommerfeld_coefficient_mJ_per_K2_per_mol_of_atoms": 2.46, "density_g_per_cm3": 2.67, "volume_Å3_per_atom": 39.84, "magnetic_order": "ferromagnetic", "kind_of_order_is_decided_in_this_method": false, "net_moment_μB_per_formula_unit": 0.17, "dimensions_of_bonding": 3, "is_polar": false, "nearest_neighbours_Å": {"Sr–Zn": 3.36, "Ca–Ca": 3.95}, "neighbours": {"Sr": "4 Zn at 3.36 Å, 5 Sr (1 at 3.73 and 4 at 3.95 Å) and 4 Ca at 4.18 Å", "Ca": "8 Ca (4 at 3.95 and 4 at 3.96 Å) and 4 Sr at 4.18 Å [cuboctahedron]", "Zn": "8 Sr at 3.36 Å [cube]"}, "shortest_distances_of_other_pairs_Å": {"Zn–Zn": 3.95}, "lowest_mixture_of_other_formulas": [{"formula": "Sr2Ca", "space_group": "P-3m1", "share_of_atoms": 0.6, "formation_energy_eV_per_atom": -0.01, "structure_is_from": "our own calculations"}, {"formula": "CaZn", "space_group": "Pnma", "share_of_atoms": 0.4, "formation_energy_eV_per_atom": -0.252, "structure_is_by_analogy": true}], "energy_above_that_mixture_meV_per_atom": 39}, "structure": {"cell": {"a": 3.954, "c": 25.477}, "sites": [["Sr", "4e", 0, 0, 0.4268], ["Ca", "4e", 0, 0, 0.1951], ["Zn", "2a", 0, 0, 0]], "relaxed_in": "r²SCAN", "before_relaxation": {"source": "a calculated one from the Alexandria database", "space_group": "I4/mmm", "cell": {"a": 3.952, "c": 25.253}, "sites": [["Sr", "4e", 0, 0, 0.4253], ["Ca", "4e", 0, 0, 0.1955], ["Zn", "2a", 0, 0, 0]]}}, "notes_on_the_results": {"notes": ["The magnetic order is undecided, since a rougher run with opposed spins, which are slight within the atomic spheres, ended near or below parallel spins and wasn't followed up. DFT often gives a metal weak moments that the real one lacks, so this one's may not be real."]}, "run_times": {"relaxation_and_ground_state": ["The learned potential PET-MAD, first guess at the structure, which DFT may not use (5 atoms): 11 s on 4 vCPUs (AMD EPYC).", "r²SCAN single point, 9 runs: from 8 s (5 atoms, 243 k-points, light settings) to 41 s (10 atoms, 100 k-points, spin-polarised, light settings) on 4 vCPUs (AMD EPYC), summing to 3.0 min.", "r²SCAN single point (10 atoms, 100 k-points, spin-polarised, light settings): 11 s on 16 vCPUs (AMD EPYC).", "r²SCAN relaxation, 3 runs (5 atoms, spin-polarised): from 16 s (200 k-points, 5 steps) to 25 s (484 k-points, 4 steps) on 16 vCPUs (AMD EPYC), summing to 65 s.", "r²SCAN single point with band energies (5 atoms, 484 k-points, bands at 119 k-points, spin-polarised): 18 s on 16 vCPUs (AMD EPYC).", "Together these used 38 vCPU-minutes."]}}